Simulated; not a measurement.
{"formula": "YBiO4", "space_group": "I4_1/a", "property": "effective masses", "method": {"name": "r²SCAN without spin–orbit coupling or phonons, as the bare bands' conductivity masses, averaged over each edge's carriers at 300 K", "program": "The DFT code and BoltzTraP2 26.3.1"}, "notes": ["A carrier's mass is the harmonic mean over directions.", "The distance to the next band is the least at one k-point, among the states within 0.1 eV of the edge.", "Spin–orbit coupling on its heavy atoms can change the masses markedly.", "Coordinates of k are in the reciprocal axes of the conventional cell.", "The remaining notes are on the crystal's structure and ground state.", "The gap in r²SCAN is typically 20 to 30% too narrow, by our tests."], "caution": "Some of these results are doubtful; see the notes after them.", "structure": {"origin_choice": 2, "cell": {"a": 5.327, "c": 11.164}, "sites": [["Y", "4a", 0, 0.25, 0.125], ["Bi", "4b", 0, 0.25, 0.625], ["O", "16f", 0.1994, 0.0063, 0.2799]], "relaxed_in": "r²SCAN", "starting_structure": "a calculated one from the Alexandria database"}, "values": {"electron_mass_mₑ": 0.41, "electron_masses_by_direction_mₑ": {"in the ab plane": 0.39, "along c": 0.45}, "electron_density_of_states_mass_mₑ": 0.39, "effective_density_of_conduction_states_at_300_K_per_cm3": 6.2e+18, "conduction_bottom_at": "Γ", "distance_to_the_next_conduction_band_eV": 1.57, "hole_mass_mₑ": 4.2, "hole_masses_by_direction_mₑ": {"in the ab plane": 5.7, "along c": 2.8}, "hole_density_of_states_mass_mₑ": 10, "effective_density_of_valence_states_at_300_K_per_cm3": 8e+20, "valence_top_at": "zone-boundary point k = (0, 0, 1)", "distance_to_the_next_valence_band_eV": 0.0}, "ground_state": {"method": "r²SCAN", "program": "dft", "energy_above_hull_meV_per_atom": 8, "magnetic_order": "none"}, "notes_on_the_results": {"notes": ["Two bands meet at the valence top.", "The gap of these bands, 1.43 eV, is well under HSE06's with spin–orbit coupling, 2.52, so their edges may be other states than the real ones, or have other shapes.", "The remaining notes are on the crystal's structure and ground state.", "The crystal lies 8 meV per atom above another structure of this formula, one built by analogy with a form of YTaO₄, in space group P2/c."], "on_the_method": {"known_error": "We have no test on bands as narrow as its holes', whose masses depend strongly on the functional, and whose real carriers often hop as small polarons."}}, "run_times": {"this_property": ["r²SCAN single point with band energies, 2 runs (12 atoms, 75 k-points): 7 s (bands at 18 k-points) and 12 s (bands at 67 k-points) on 4 vCPUs (AMD EPYC).", "r²SCAN single point with band energies, 4 runs (12 atoms, 75 k-points): from 9 s (bands at 258 k-points) to 12 s (bands at 320 k-points) on 16 vCPUs (AMD EPYC), summing to 44 s.", "BoltzTraP2, band interpolation and Boltzmann transport (12 atoms, 7 bands, 600 irreducible k-points): 32 s on 4 vCPUs (Intel Xeon).", "Together these used 15 vCPU-minutes."]}}